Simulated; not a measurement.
{"formula": "Na3Li3In2F12", "space_group": "Ia-3d", "property": "infrared spectrum", "method": {"name": "r²SCAN, from the harmonic vibrations at Γ and the Born charges", "program": "dft", "known_error": "In our tests of r²SCAN on 200 measured infrared and Raman lines of 41 crystals, half of the frequencies were within 1.6% and nine in ten within 7%, soft ones worst, but no intensity was compared with a measurement."}, "notes": ["By symmetry, the optical modes are 3A1g + 8Eg + 14T2g, seen in Raman spectra alone; 17T1u, seen in infrared spectra alone; and 5A1u + 5A2g + 5A2u + 10Eu + 14T1g + 16T2u, seen in neither.", "Only a few kinds of bond are examined in naming a mode's motion, so it may also stretch others.", "The lines are at their harmonic, transverse frequencies. Stability away from Γ wasn't calculated. Intensities are areas, averaged over directions and for a mole of the formula as it's written. A relative one has the largest as 100, and is null where symmetry forbids the line. Only the main shares of the kinetic energy are given.", "The remaining notes are on the crystal's structure and ground state.", "The gap of a halide in r²SCAN is typically 25 to 35% too narrow, by our tests."], "structure": {"cell": {"a": 12.599}, "sites": [["Na", "24c", 0.125, 0, 0.25], ["Li", "24d", 0.375, 0, 0.25], ["In", "16a", 0, 0, 0], ["F", "96h", 0.0305, 0.055, 0.6524]], "relaxed_in": "r²SCAN", "starting_structure": "a measured one from the Crystallography Open Database"}, "values": {"infrared_active_lines": 17, "strongest_line_cm-1": 480, "its_intensity_km_per_mol": 1886, "total_intensity_km_per_mol": 4234, "highest_polar_longitudinal_frequency_cm-1": 597, "lines": [{"frequency_cm-1": 53, "symmetry": "T1u", "relative_intensity": 0, "raman_active": false, "kinetic_energy": "In 54%, F 35%"}, {"frequency_cm-1": 60, "symmetry": "A2u", "relative_intensity": null, "raman_active": false, "kinetic_energy": "In 49%, F 42%"}, {"frequency_cm-1": 61, "symmetry": "T2u", "relative_intensity": null, "raman_active": false, "kinetic_energy": "In 63%, F 27%"}, {"frequency_cm-1": 65, "symmetry": "T1u", "relative_intensity": 0, "raman_active": false, "kinetic_energy": "F 47%, In 44%"}, {"frequency_cm-1": 84, "symmetry": "Eu", "relative_intensity": null, "raman_active": false, "kinetic_energy": "In 58%, F 37%"}, {"frequency_cm-1": 84, "symmetry": "T2u", "relative_intensity": null, "raman_active": false, "kinetic_energy": "In 63%, F 25%"}, {"frequency_cm-1": 98, "symmetry": "T2g", "relative_intensity": null, "raman_active": true, "kinetic_energy": "F 92%"}, {"frequency_cm-1": 100, "symmetry": "T1g", "relative_intensity": null, "raman_active": false, "kinetic_energy": "F 89%"}, {"frequency_cm-1": 106, "symmetry": "T2g", "relative_intensity": null, "raman_active": true, "kinetic_energy": "F 89%"}, {"frequency_cm-1": 107, "symmetry": "T2u", "relative_intensity": null, "raman_active": false, "kinetic_energy": "In 66%, F 25%"}, {"frequency_cm-1": 107, "symmetry": "Eu", "relative_intensity": null, "raman_active": false, "kinetic_energy": "In 73%, F 24%"}, {"frequency_cm-1": 112, "symmetry": "Eg", "relative_intensity": null, "raman_active": true, "kinetic_energy": "F 71%, Na 22%"}, {"frequency_cm-1": 113, "symmetry": "A1u", "relative_intensity": null, "raman_active": false, "kinetic_energy": "In 65%, F 35%"}, {"frequency_cm-1": 121, "symmetry": "T1u", "relative_intensity": 2, "raman_active": false, "kinetic_energy": "Na 45%, F 43%"}, {"frequency_cm-1": 122, "symmetry": "T2u", "relative_intensity": null, "raman_active": false, "kinetic_energy": "F 88%"}, {"frequency_cm-1": 129, "symmetry": "T1g", "relative_intensity": null, "raman_active": false, "kinetic_energy": "F 52%, Na 48%"}, {"frequency_cm-1": 130, "symmetry": "T2u", "relative_intensity": null, "raman_active": false, "kinetic_energy": "Na 73%, F 24%"}, {"frequency_cm-1": 130, "symmetry": "A2g", "relative_intensity": null, "raman_active": false, "kinetic_energy": "F 73%, Na 24%"}, {"frequency_cm-1": 134, "symmetry": "T1g", "relative_intensity": null, "raman_active": false, "kinetic_energy": "F 55%, Na 40%"}, {"frequency_cm-1": 135, "symmetry": "T2g", "relative_intensity": null, "raman_active": true, "kinetic_energy": "Na 88%"}, {"frequency_cm-1": 142, "symmetry": "T1g", "relative_intensity": null, "raman_active": false, "kinetic_energy": "Na 59%, F 38%"}, {"frequency_cm-1": 144, "symmetry": "T1u", "relative_intensity": 0, "raman_active": false, "kinetic_energy": "F 78%"}, {"frequency_cm-1": 146, "symmetry": "T1u", "relative_intensity": 15, "raman_active": false, "kinetic_energy": "Na 82%"}, {"frequency_cm-1": 153, "symmetry": "Eu", "relative_intensity": null, "raman_active": false, "kinetic_energy": "F 73%, Na 19%"}, {"frequency_cm-1": 156, "symmetry": "A2u", "relative_intensity": null, "raman_active": false, "kinetic_energy": "F 88%"}, {"frequency_cm-1": 156, "symmetry": "T1u", "relative_intensity": 0, "raman_active": false, "kinetic_energy": "Na 60%, F 32%"}, {"frequency_cm-1": 157, "symmetry": "T2g", "relative_intensity": null, "raman_active": true, "kinetic_energy": "F 81%, Na 16%"}, {"frequency_cm-1": 162, "symmetry": "A2g", "relative_intensity": null, "raman_active": false, "kinetic_energy": "F 51%, Na 46%"}, {"frequency_cm-1": 166, "symmetry": "Eg", "relative_intensity": null, "raman_active": true, "kinetic_energy": "F 81%, Na 19%"}, {"frequency_cm-1": 167, "symmetry": "A1g", "relative_intensity": null, "raman_active": true, "kinetic_energy": "F 100%"}, {"frequency_cm-1": 170, "symmetry": "T1g", "relative_intensity": null, "raman_active": false, "kinetic_energy": "F 56%, Na 44%"}, {"frequency_cm-1": 174, "symmetry": "T2u", "relative_intensity": null, "raman_active": false, "kinetic_energy": "Na 70%, F 26%"}, {"frequency_cm-1": 180, "symmetry": "T1u", "relative_intensity": 25, "raman_active": false, "kinetic_energy": "F 71%, Na 24%"}, {"frequency_cm-1": 183, "symmetry": "T1g", "relative_intensity": null, "raman_active": false, "kinetic_energy": "Na 82%, F 17%"}, {"frequency_cm-1": 183, "symmetry": "Eu", "relative_intensity": null, "raman_active": false, "kinetic_energy": "Na 63%, F 33%"}, {"frequency_cm-1": 183, "symmetry": "T1u", "relative_intensity": 2, "raman_active": false, "kinetic_energy": "F 68%, In 20%"}, {"frequency_cm-1": 185, "symmetry": "T2g", "relative_intensity": null, "raman_active": true, "kinetic_energy": "Na 70%, F 27%"}, {"frequency_cm-1": 187, "symmetry": "A2u", "relative_intensity": null, "raman_active": false, "kinetic_energy": "Na 78%, F 19%"}, {"frequency_cm-1": 192, "symmetry": "T2u", "relative_intensity": null, "raman_active": false, "kinetic_energy": "F 78%"}, {"frequency_cm-1": 195, "symmetry": "Eg", "relative_intensity": null, "raman_active": true, "kinetic_energy": "Na 56%, F 44%"}, {"frequency_cm-1": 197, "symmetry": "A1u", "relative_intensity": null, "raman_active": false, "kinetic_energy": "F 98%"}, {"frequency_cm-1": 198, "symmetry": "T1g", "relative_intensity": null, "raman_active": false, "kinetic_energy": "F 92%"}, {"frequency_cm-1": 199, "symmetry": "Eu", "relative_intensity": null, "raman_active": false, "kinetic_energy": "F 81%, In 18%"}, {"frequency_cm-1": 206, "symmetry": "T2u", "relative_intensity": null, "raman_active": false, "kinetic_energy": "F 90%"}, {"frequency_cm-1": 206, "symmetry": "T1u", "relative_intensity": 0, "raman_active": false, "kinetic_energy": "F 52%, In 20%, Na 17%"}, {"frequency_cm-1": 212, "symmetry": "T1u", "relative_intensity": 26, "raman_active": false, "kinetic_energy": "F 61%, Na 21%, In 16%"}, {"frequency_cm-1": 213, "symmetry": "T2g", "relative_intensity": null, "raman_active": true, "kinetic_energy": "F 84%"}, {"frequency_cm-1": 219, "symmetry": "Eg", "relative_intensity": null, "raman_active": true, "kinetic_energy": "F 99%"}, {"frequency_cm-1": 220, "symmetry": "T1g", "relative_intensity": null, "raman_active": false, "kinetic_energy": "F 87%"}, {"frequency_cm-1": 222, "symmetry": "A2g", "relative_intensity": null, "raman_active": false, "kinetic_energy": "F 68%, Na 28%"}, {"frequency_cm-1": 228, "symmetry": "T1u", "relative_intensity": 5, "raman_active": false, "kinetic_energy": "F 87%"}, {"frequency_cm-1": 229, "symmetry": "T2u", "relative_intensity": null, "raman_active": false, "kinetic_energy": "F 86%"}, {"frequency_cm-1": 236, "symmetry": "A1u", "relative_intensity": null, "raman_active": false, "kinetic_energy": "F 70%, Li 18%"}, {"frequency_cm-1": 245, "symmetry": "T2g", "relative_intensity": null, "raman_active": true, "kinetic_energy": "F 85%"}, {"frequency_cm-1": 246, "symmetry": "T2u", "relative_intensity": null, "raman_active": false, "kinetic_energy": "F 92%"}, {"frequency_cm-1": 258, "symmetry": "T2g", "relative_intensity": null, "raman_active": true, "kinetic_energy": "F 96%"}, {"frequency_cm-1": 259, "symmetry": "Eu", "relative_intensity": null, "raman_active": false, "kinetic_energy": "F 94%"}, {"frequency_cm-1": 260, "symmetry": "A2u", "relative_intensity": null, "raman_active": false, "kinetic_energy": "F 65%, In 34%"}, {"frequency_cm-1": 260, "symmetry": "T1g", "relative_intensity": null, "raman_active": false, "kinetic_energy": "F 94%"}, {"frequency_cm-1": 263, "symmetry": "Eg", "relative_intensity": null, "raman_active": true, "kinetic_energy": "F 98%"}, {"frequency_cm-1": 276, "symmetry": "Eu", "relative_intensity": null, "raman_active": false, "kinetic_energy": "F 85%"}, {"frequency_cm-1": 286, "symmetry": "T2u", "relative_intensity": null, "raman_active": false, "kinetic_energy": "F 68%, In 18%"}, {"frequency_cm-1": 300, "symmetry": "A1g", "relative_intensity": null, "raman_active": true, "kinetic_energy": "F 100%"}, {"frequency_cm-1": 357, "symmetry": "T1g", "relative_intensity": null, "raman_active": false, "kinetic_energy": "F 86%"}, {"frequency_cm-1": 366, "symmetry": "T2g", "relative_intensity": null, "raman_active": true, "kinetic_energy": "F 88%"}, {"frequency_cm-1": 385, "symmetry": "T2g", "relative_intensity": null, "raman_active": true, "kinetic_energy": "F 87%"}, {"frequency_cm-1": 387, "symmetry": "T1g", "relative_intensity": null, "raman_active": false, "kinetic_energy": "F 58%, Li 42%"}, {"frequency_cm-1": 400, "symmetry": "Eg", "relative_intensity": null, "raman_active": true, "kinetic_energy": "F 96%"}, {"frequency_cm-1": 410, "symmetry": "T1u", "relative_intensity": 0, "raman_active": false, "kinetic_energy": "F 44%, Li 38%, In 18%"}, {"frequency_cm-1": 422, "symmetry": "T1u", "relative_intensity": 11, "raman_active": false, "kinetic_energy": "F 44%, Li 34%, In 22%"}, {"frequency_cm-1": 434, "symmetry": "T2u", "relative_intensity": null, "raman_active": false, "kinetic_energy": "F 63%, In 18%, Li 18%"}, {"frequency_cm-1": 437, "symmetry": "Eg", "relative_intensity": null, "raman_active": true, "kinetic_energy": "F 99%"}, {"frequency_cm-1": 438, "symmetry": "A2g", "relative_intensity": null, "raman_active": false, "kinetic_energy": "F 61%, Li 39%"}, {"frequency_cm-1": 440, "symmetry": "Eu", "relative_intensity": null, "raman_active": false, "kinetic_energy": "F 72%, In 17%"}, {"frequency_cm-1": 445, "symmetry": "T2u", "relative_intensity": null, "raman_active": false, "kinetic_energy": "F 53%, Li 25%, In 21%"}, {"frequency_cm-1": 448, "symmetry": "T2g", "relative_intensity": null, "raman_active": true, "kinetic_energy": "F 70%, Li 29%"}, {"frequency_cm-1": 454, "symmetry": "T1g", "relative_intensity": null, "raman_active": false, "kinetic_energy": "F 66%, Li 34%", "motion": "stretches Li–F"}, {"frequency_cm-1": 458, "symmetry": "T1u", "relative_intensity": 0, "raman_active": false, "kinetic_energy": "F 71%, In 17%"}, {"frequency_cm-1": 473, "symmetry": "T1g", "relative_intensity": null, "raman_active": false, "kinetic_energy": "Li 50%, F 49%", "motion": "stretches Li–F"}, {"frequency_cm-1": 473, "symmetry": "T2g", "relative_intensity": null, "raman_active": true, "kinetic_energy": "Li 78%, F 22%", "motion": "stretches Li–F"}, {"frequency_cm-1": 478, "symmetry": "T2u", "relative_intensity": null, "raman_active": false, "kinetic_energy": "F 65%, Li 27%", "motion": "stretches Li–F"}, {"frequency_cm-1": 480, "symmetry": "T1u", "relative_intensity": 100, "raman_active": false, "kinetic_energy": "Li 49%, F 48%", "motion": "stretches Li–F"}, {"frequency_cm-1": 489, "symmetry": "A2u", "relative_intensity": null, "raman_active": false, "kinetic_energy": "F 85%"}, {"frequency_cm-1": 493, "symmetry": "T1u", "relative_intensity": 16, "raman_active": false, "kinetic_energy": "Li 51%, F 46%", "motion": "stretches Li–F"}, {"frequency_cm-1": 496, "symmetry": "A1u", "relative_intensity": null, "raman_active": false, "kinetic_energy": "F 79%, In 20%"}, {"frequency_cm-1": 502, "symmetry": "T2u", "relative_intensity": null, "raman_active": false, "kinetic_energy": "Li 72%, F 27%", "motion": "stretches Li–F"}, {"frequency_cm-1": 506, "symmetry": "T2g", "relative_intensity": null, "raman_active": true, "kinetic_energy": "Li 73%, F 27%", "motion": "stretches Li–F"}, {"frequency_cm-1": 506, "symmetry": "Eu", "relative_intensity": null, "raman_active": false, "kinetic_energy": "F 79%"}, {"frequency_cm-1": 511, "symmetry": "A1g", "relative_intensity": null, "raman_active": true, "kinetic_energy": "F 100%"}, {"frequency_cm-1": 521, "symmetry": "T2u", "relative_intensity": null, "raman_active": false, "kinetic_energy": "F 65%, Li 22%"}, {"frequency_cm-1": 535, "symmetry": "Eg", "relative_intensity": null, "raman_active": true, "kinetic_energy": "Li 87%", "motion": "stretches Li–F"}, {"frequency_cm-1": 535, "symmetry": "Eu", "relative_intensity": null, "raman_active": false, "kinetic_energy": "Li 75%, F 22%", "motion": "stretches Li–F"}, {"frequency_cm-1": 541, "symmetry": "T1u", "relative_intensity": 21, "raman_active": false, "kinetic_energy": "Li 78%, F 21%", "motion": "stretches Li–F"}, {"frequency_cm-1": 551, "symmetry": "T1g", "relative_intensity": null, "raman_active": false, "kinetic_energy": "F 61%, Li 38%", "motion": "stretches Li–F"}, {"frequency_cm-1": 573, "symmetry": "A1u", "relative_intensity": null, "raman_active": false, "kinetic_energy": "Li 81%, F 17%", "motion": "stretches Li–F"}, {"frequency_cm-1": 586, "symmetry": "A2g", "relative_intensity": null, "raman_active": false, "kinetic_energy": "Li 53%, F 46%", "motion": "stretches Li–F"}, {"frequency_cm-1": 598, "symmetry": "T2g", "relative_intensity": null, "raman_active": true, "kinetic_energy": "Li 58%, F 41%", "motion": "stretches Li–F"}]}, "ground_state": {"method": "r²SCAN", "program": "dft", "energy_above_hull_meV_per_atom": 0, "magnetic_order": "none"}, "notes_on_the_results": {"notes": ["The Born charges, as means over directions and each element's atoms, are 1.08 for Na, 1.04 for Li, 2.91 for In and −1.01 for F. A line's dipole needn't follow from the mean Born charges, since their principal values run from −1.35 to −0.82 for F. A flat surface's strongest phonon polariton, at which the permittivity is −1, lies at 568 cm⁻¹, and most of its motion is that of lines of higher frequency than the one at 480 cm⁻¹."]}, "run_times": {"this_property": ["r²SCAN DFPT Γ-point phonons, permittivity and Born charges with their ground state (80 atoms, 3×3×3 k-mesh): 81 min on 16 vCPUs (Intel Xeon)."]}}